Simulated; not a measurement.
{"formula": "Li3GaAs2", "space_group": "Ibam", "property": "relaxed structure and formation energy", "method": {"name": "r²SCAN", "program": "dft", "known_error": "On compounds other than oxides and halides in our tests, it missed measured formation enthalpies by 0.06 eV per atom and volumes by 1.6% on average. Its competing phases and elements may have used any of our builds. Put on one zero, their energies agreed within 0.13 meV per atom in nine of ten, but about one magnetic run in fifty ended in another state."}, "notes": ["A learned potential took the relaxation's first steps, and DFT finished it. No distortion of lower symmetry was looked for, except any that an order of spins or orbitals brings, so the crystal may be unstable against one.", "The hull is built from a list of measured and predicted phases of these elements, in the same method. Most of those were relaxed by a learned potential and then loosely by DFT, which in a few left the potential's cell as it was.", "A label such as Li1 counts that element's sites, in the structure's order."], "caution": "Some of these results are doubtful; see the notes after them.", "structure": {"cell": {"a": 5.407, "b": 12.939, "c": 6.175}, "sites": [["Li", "4a", 0, 0, 0.25], ["Li", "8j", 0.239, 0.1806, 0], ["Ga", "4b", 0.5, 0, 0.25], ["As", "8j", 0.2337, 0.3827, 0]], "relaxed_in": "r²SCAN", "before_relaxation": {"source": "a calculated one from the Open Quantum Materials Database", "space_group": "Ibam", "cell": {"a": 5.395, "b": 12.976, "c": 6.164}, "sites": [["Li", "4a", 0, 0, 0.25], ["Li", "8j", 0.2414, 0.1791, 0], ["Ga", "4b", 0.5, 0, 0.25], ["As", "8j", 0.2377, 0.3804, 0]]}}, "values": {"formation_energy_eV_per_atom": -0.67, "energy_above_hull_meV_per_atom": 59, "cohesive_energy_eV_per_atom": 2.89, "band_gap_eV": 0.38, "gap_is_direct": false, "least_direct_gap_eV": 0.72, "density_g_per_cm3": 3.7, "volume_Å3_per_atom": 18.0, "magnetic_order": "none", "dimensions_of_bonding": 3, "is_polar": false, "nearest_neighbours_Å": {"Ga–As": 2.51, "Li–As": 2.6}, "neighbours": {"Li1": "4 As at 2.60 Å and 2 Ga at 2.70 Å [LiAs₄ tetrahedron]", "Li2": "5 As (3 at 2.61 to 2.85 and 2 at 3.20 Å), 2 Li at 3.08 Å and 2 Ga at 3.14 Å", "Ga": "4 As at 2.51 Å, 6 Li (2 at 2.70 and 4 at 3.14 Å) and 2 Ga at 3.09 Å [GaAs₄ tetrahedron, angles 104 to 119°]", "As": "2 Ga at 2.51 Å and 7 Li (5 at 2.60 to 2.85 and 2 at 3.20 Å)"}, "lowest_mixture_of_other_formulas": [{"formula": "Li3As", "space_group": "P6_3/mmc", "share_of_atoms": 0.667, "formation_energy_eV_per_atom": -0.823, "structure_is_from": "the Materials Project"}, {"formula": "GaAs", "space_group": "F-43m", "share_of_atoms": 0.333, "formation_energy_eV_per_atom": -0.454, "structure_is_from": "the Materials Project"}], "energy_above_that_mixture_meV_per_atom": 30}, "notes_on_the_results": {"notes": ["With a gap as narrow as this crystal's, r²SCAN can put the wrong valley lowest, as it does in Ge.", "Through its 4 As, Li1 shares edges with 6 Li and 2 Ga, and corners with 12 Li (Li–As–Li 125 to 134°) and 4 Ga. Through its 5 As, Li2 shares edges with 10 Li and 2 Ga, and corners with 10 Li (Li–As–Li 125 to 150°) and 6 Ga. Through its 4 As, Ga shares edges with 6 Li and 2 Ga, and corners with 16 Li.", "The formation energy is relative to bcc Li, α-Ga and black As (not its usual form).", "The crystal lies 59 meV per atom above another structure of this formula, one from our own calculations in space group I-42d. That structure has a formation energy of −0.729 eV per atom and 17.9 Å³ per atom, and is listed with 12 atoms in its primitive cell. On its own mesh of k-points, that structure's gap is 1.6 eV in r²SCAN.", "The relaxed crystal is itself among the listed phases, one from OQMD.", "No moments survive from a start with parallel spins.", "The band gap is indirect, from Γ to the zone-boundary point k = (0, 1, 0). The least direct gap lies at the zone-boundary point k = (0, 1, 0). Here k is in the reciprocal axes of the conventional cell.", "In r²SCAN, a gap as narrow as this crystal's is often half the real one, or less."]}, "run_times": {"relaxation_and_ground_state": ["The learned potential PET-MAD, first guess at the structure, which DFT may not use (12 atoms): 17 s on 4 vCPUs (AMD EPYC).", "r²SCAN single point, 4 runs (12 atoms): from 6 s (48 k-points, light settings) to 11 s (200 k-points) on 4 vCPUs (Intel Xeon), summing to 35 s.", "r²SCAN relaxation (12 atoms, 96 k-points, 5 steps): 20 s on 4 vCPUs (Intel Xeon Platinum 8259CL).", "r²SCAN single point with band energies, 2 runs (12 atoms, 120 k-points): 9 s (bands at 115 k-points) and 13 s (bands at 8 k-points) on 4 vCPUs.", "Together these used 6.3 vCPU-minutes."]}}